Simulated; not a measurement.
{"formula": "RaCr(PO4)2", "space_group": "C2/m", "property": "band gap", "method": {"name": "HSE06, without phonons or spin–orbit coupling, but for the values that name the coupling", "program": "dft", "known_error": "In our tests on 44 magnetic insulators of 3d metals, HSE06 missed the measured gap, mostly an edge of absorption, by 0.7 eV on average, and was usually too wide."}, "notes": ["The least direct gap is taken within one spin.", "HSE06's band edges were sought on its k-mesh, at points where the ground state's bands lie at or near their edges, and where its own levels pointed to a narrower gap. So a place that symmetry doesn't fix is usually taken from those bands, and is only rough.", "HSE06 can hold up moments and open a false gap in a compound that is really a metal, as many with one d electron or a mixed valence are.", "That is with the moments along c, and is only an estimate, since a magnet's band edges may be other states in the two methods.", "Coordinates of k are in the reciprocal axes of the conventional cell.", "The remaining notes are on the crystal's structure and ground state.", "Nearly all the compounds of Ra from which the hull is built are copies of like elements' compounds, so a missing competing phase is likelier than usual.", "r²SCAN+U can choose the wrong magnetic order, or give one to a crystal that really has none."], "caution": "The crystal's structure or ground state is in some doubt; see the notes after the results.", "values": {"band_gap_eV": 1.8, "gap_type": "indirect", "valence_top_at": "near k = (0.04, 0.47, −0.5)", "conduction_bottom_at": "Γ", "least_direct_gap_eV": 1.9, "least_direct_gap_at": "zone-boundary point k = (0, 0, 0.5)", "band_gap_with_spin_orbit_eV": 1.8, "sizes_of_the_largest_moments_within_atomic_spheres_μB": {"Cr": 1.72}}, "structure": {"cell": {"a": 8.027, "b": 5.182, "c": 7.932, "beta": 95.85}, "sites": [["Ra", "2a", 0, 0, 0], ["Cr", "2c", 0, 0, 0.5], ["P", "4i", 0.3731, 0, 0.6959], ["O", "4i", 0.2289, 0, 0.5507], ["O", "4i", 0.3192, 0, 0.8736], ["O", "8j", 0.0203, 0.2562, 0.3253]], "relaxed_in": "r²SCAN+U (U = 1 eV on Cr)", "starting_structure": "a guess, made by putting other elements into another crystal's structure, with its cell estimated from like compounds, by learned potentials and a fit to DFT's volumes"}, "ground_state": {"method": "r²SCAN+U", "program": "dft", "energy_above_hull_meV_per_atom": 5, "band_gap_eV": 0.15, "band_gap_with_spin_orbit_eV": 0.15, "magnetic_order": "ferromagnetic", "kind_of_order_is_decided_in_this_method": false}, "notes_on_the_results": {"notes": ["Both edges belong to the majority spin.", "Spin–orbit coupling doesn't change the gap in r²SCAN+U on this structure, and so is taken not to change HSE06's.", "The coupling changes the ground state's gap by at most a third, and on average narrows its direct gaps by under a third of the least one, so the bands are taken not to be inverted by it.", "The remaining notes are on the crystal's structure and ground state.", "The magnetic order is undecided, since the lowest states are too close to rank with confidence.", "The gap depends on the order: in r²SCAN+U and on the same k-points, another state, with opposed spins and no net moment, has a gap that is 0.08 eV wider."]}, "run_times": {"this_property": ["HSE06 single point with band energies, 2 runs (12 atoms, 48 k-points, spin-polarised): 49 s (bands at 5 k-points) and 52 s (bands at 4 k-points) on 16 vCPUs (Intel Xeon)."]}}